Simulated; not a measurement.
{"formula": "LiTa3O8", "space_group": "P2_1/c", "property": "Bader charges", "method": {"name": "r²SCAN, with Bader's analysis of the density", "program": "our DFT code", "known_error": "In our tests on over 100 crystals, our DFT code's and VASP's mean charges of an element differed by 0.01 e in the median, and by about 0.3 e at most, in perchlorates, where our DFT code's match a calculation with all the electrons."}, "notes": ["Sites are numbered by element in the order of the structure's list, and are given only where an element's atoms differ by 0.05 e or more.", "A Bader charge is not an oxidation state: in a salt it's usually smaller, and in an alloy it also counts how the atoms share the space.", "Our own script averages the atoms' charges, and gives any maximum of the density on a bond between two like atoms of a non-metal or metalloid to those atoms.", "The values leave out spin–orbit coupling.", "The remaining notes are on the crystal's structure and ground state.", "In a wide-gap oxide of Ti, V, Nb, Ta, Mo or W, the gap in r²SCAN is typically 0 to 15% below the measured edge of absorption, by our tests."], "structure": {"cell": {"a": 7.463, "b": 5.045, "c": 15.269, "beta": 107.26}, "sites": [["Li", "4e", 0.237, 0.2438, 0.0786], ["Ta", "4e", 0.0105, 0.7405, 0.1627], ["Ta", "4e", 0.2517, 0.7431, 0.4225], ["Ta", "4e", 0.498, 0.7387, 0.1666], ["O", "4e", 0.0005, 0.0634, 0.0983], ["O", "4e", 0.0854, 0.5882, 0.7844], ["O", "4e", 0.1477, 0.0652, 0.4513], ["O", "4e", 0.2345, 0.6003, 0.1545], ["O", "4e", 0.2769, 0.085, 0.8455], ["O", "4e", 0.3544, 0.6059, 0.5392], ["O", "4e", 0.4182, 0.0669, 0.2182], ["O", "4e", 0.4605, 0.5785, 0.8985]], "relaxed_in": "r²SCAN", "starting_structure": "a calculated one from the Materials Cloud three-dimensional crystals database, as copied in the data set Massive Atomic Diversity"}, "values": {"mean_charges_e": {"Li": 0.92, "Ta": 3.04, "O": -1.25}, "charges_of_unlike_sites_e": {"Ta1": 3.02, "Ta2": 3.02, "Ta3": 3.08, "O1": -1.24, "O2": -1.3, "O3": -1.24, "O4": -1.23, "O5": -1.3, "O6": -1.24, "O7": -1.23, "O8": -1.24}, "mean_basin_volumes_Å3": {"Li": 3.3, "Ta": 9.2, "O": 13.3}}, "ground_state": {"method": "r²SCAN", "program": "our DFT code", "energy_above_hull_meV_per_atom": 0, "magnetic_order": "none"}, "run_times": {"this_property": ["Our DFT code, r²SCAN single point with Bader charges (48 atoms, 80 k-points): 37 s on 16 vCPUs (Intel Xeon)."]}}